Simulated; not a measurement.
{"material": "amorphous Sr₃₇Al₃₅Si₂₈ oxide", "family": "silicate glasses and oxynitrides", "design": {"base": "Al", "second": "Si", "second_percent": 28, "third": "Sr", "third_percent": 37, "fourth": null, "fourth_percent": 0, "nitrogen": 0}, "nominal_atomic_percent": {"Al": 14.26, "O": 59.27, "Si": 11.41, "Sr": 15.07}, "method": "One cell of this glass, which learned potentials quenched from the melt and DFT then relaxed. One cell's values scatter about the glass's. Springs kept the hot anions from pairing. So fast a quench leaves more disorder than a real glass has, and the composition may really crystallise or unmix. VASP then calculated the cells in r²SCAN+rVV10 at one k-point, without spin. A cell counts as relaxed if no force is over 0.15 eV/Å. A learned potential proposes how the ions follow a strain or a field, and directions in which it slides are pinned. That can leave one cell's modulus a fifth too high. The moduli are Voigt's averages, an upper bound. Neighbours are counted within 1.32 times the cation's usual distance to its three nearest anions, and their means are over the cations. The mean bond length averages each kind of bond's median. The formation energy is from the elements' crystals and molecules, whose runs had their own cutoff and k-meshes, with no correction. The electrons' responses are plain r²SCAN's. The spectrum is of independent electrons on a finer mesh, with the empty bands raised by HSE06's shift. Tauc's line is fitted where α is 30,000 to 200,000 per cm, and no gap is given where it ends well below the cells' lowest transitions. The index is at 633 nm, from ε∞ in a finite field, with that spectrum's dispersion.", "check_against_measurements": {"summary": "Against measurements on dense films and bulk glasses of oxides and oxynitrides, this method's mean error, and its root-mean-square error in a change, were: density 1% low and 5% (45 cases); Young's modulus 18% low and 21% (29 cases); index 1% high and 3% (34 cases); dielectric constant κ 3% low and 37% (76 cases); Tauc gap 13% low and 23% (31 cases, and 1 with no value). Over amorphous materials of all sorts, they were 1% high and 2% for 50 bond lengths, and 1% high and 13% for 53 coordination numbers. No formation energy or thermal conductivity was compared.", "properties": {"density": {"bar": "met", "least_change_taken_as_resolved": "12%"}, "Young's modulus": {"bar": "missed, with an error in a change of 21% (23% among films), against a bar of 11% and 64% for predicting no change", "least_change_taken_as_resolved": "26%"}, "refractive index": {"bar": "missed, with an error in a change of 4.1% among films, against a bar of 3.5% and 19% for predicting no change", "least_change_taken_as_resolved": "7%"}, "dielectric constant κ": {"bar": "missed, with an error in a change of 37% (45% among films), against a bar of 15% and 90% for predicting no change", "least_change_taken_as_resolved": "57%"}, "Tauc gap": {"bar": "missed, with an error in a change of 23%, against a bar of 9% and 39% for predicting no change", "least_change_taken_as_resolved": "26%"}, "mean bond length": {"bar": "missed, with an error in a change of 2.7% among films, against a bar of 2% and 22% for predicting no change", "least_change_taken_as_resolved": "4%"}, "mean coordination number": {"bar": "missed, with an error in a change of 13% (15% among films), against a bar of 10% and 69% for predicting no change", "least_change_taken_as_resolved": "17%"}}}, "atoms_in_the_cell": {"Al": 14, "O": 58, "Si": 11, "Sr": 15}, "density_g_per_cm3": 3.532, "youngs_modulus_gpa": 65.123, "mean_coordination": 5.1, "mean_bond_length_angstrom": 2.176, "formation_energy_ev_per_atom": -3.251, "static_dielectric_constant": 10.412, "refractive_index": 1.651, "tauc_gap_ev": 5.941, "bulk_modulus_gpa": 50.609, "shear_modulus_gpa": 25.329, "electronic_dielectric_constant": 2.681, "hse06_gap_between_levels_at_gamma_ev": 5.143, "failures": [], "structure_from_the_learned_potential": {"cubic_cell_side_angstrom": 11.242, "positions_angstrom": {"Al": [[2.526, 7.264, 8.043], [6.846, 6.891, 10.523], [10.468, 2.195, 4.186], [9.776, 3.215, 1.406], [9.634, 3.47, 8.564], [8.292, 3.116, 5.837], [10.722, 6.827, 7.206], [11.032, 9.69, 9.935], [4.234, 1.134, 0.271], [1.746, 7.576, 11.009], [5.261, 3.137, 5.233], [8.444, 5.061, 10.895], [4.264, 6.077, 0.508], [0.175, 4.904, 10.858]], "O": [[9.954, 6.341, 3.512], [7.041, 5.262, 9.821], [8.587, 9.851, 7.686], [8.23, 6.638, 0.412], [5.218, 0.276, 10.385], [3.989, 4.796, 10.561], [0.806, 10.584, 5.815], [5.596, 1.768, 7.987], [7.476, 10.625, 4.227], [11.073, 8.271, 6.266], [8.896, 2.008, 9.318], [4.409, 7.227, 5.112], [5.57, 8.805, 3.634], [3.402, 3.302, 8.389], [2.43, 8.749, 6.973], [10.874, 9.711, 3.438], [4.993, 5.087, 1.83], [10.474, 5.572, 6.065], [5.28, 4.812, 5.795], [11.16, 4.282, 1.265], [0.529, 9.811, 8.332], [7.923, 8.655, 2.48], [6.8, 2.331, 5.419], [11.082, 3.897, 4.262], [9.441, 2.273, 2.805], [8.18, 0.696, 0.187], [2.842, 7.011, 1.084], [3.065, 2.23, 10.705], [2.903, 3.427, 2.13], [5.206, 3.085, 3.5], [10.511, 0.088, 10.005], [0.948, 6.5, 8.029], [3.958, 2.226, 6.007], [8.341, 3.845, 7.434], [9.168, 7.212, 7.911], [3.079, 11.239, 0.87], [0.513, 1.03, 3.851], [7.045, 7.46, 5.36], [5.41, 9.52, 6.177], [6.064, 10.614, 1.95], [3.639, 6.124, 7.342], [9.512, 8.83, 10.018], [2.269, 10.286, 3.687], [9.874, 4.651, 9.923], [11.076, 2.932, 7.853], [5.202, 2.41, 1.087], [2.722, 5.205, 4.992], [0.944, 9.182, 11.133], [3.093, 0.659, 7.851], [2.823, 7.837, 9.648], [10.459, 2.067, 0.264], [1.492, 4.229, 9.969], [0.344, 6.586, 11.219], [7.148, 8.107, 9.261], [8.227, 3.858, 0.886], [5.455, 7.339, 0.188], [8.485, 4.49, 4.692], [9.492, 1.835, 5.6]], "Si": [[0.918, 9.289, 6.843], [0.753, 10.652, 4.062], [10.001, 5.122, 4.583], [5.656, 8.268, 5.206], [4.043, 1.951, 7.652], [4.5, 3.532, 2.113], [3.967, 5.812, 5.776], [6.838, 9.721, 3.047], [8.623, 8.561, 8.658], [2.991, 3.67, 9.967], [9.475, 1.165, 10.618]], "Sr": [[1.393, 1.665, 1.38], [6.884, 10.029, 11.032], [3.676, 9.291, 2.054], [6.528, 2.551, 10.053], [6.955, 0.122, 6.619], [10.102, 8.026, 1.43], [7.237, 6.104, 2.826], [7.138, 1.565, 2.701], [1.57, 5.284, 2.843], [3.46, 10.865, 5.691], [7.047, 5.865, 7.327], [9.147, 8.754, 4.856], [1.475, 4.257, 6.938], [3.034, 10.363, 9.651], [10.61, 0.715, 7.53]]}}, "structure_relaxed_by_dft": {"cubic_cell_side_angstrom": 11.125, "positions_angstrom": {"Al": [[2.548, 7.045, 7.943], [6.683, 6.946, 10.424], [10.337, 2.221, 4.177], [9.623, 3.412, 1.442], [9.507, 3.362, 8.521], [8.113, 3.007, 5.823], [10.606, 6.738, 7.279], [11.073, 9.669, 9.953], [4.447, 0.945, 11.112], [1.715, 7.519, 10.838], [5.144, 3.081, 5.098], [8.313, 5.13, 10.785], [4.124, 5.895, 0.412], [0.079, 4.954, 10.688]], "O": [[9.631, 6.356, 3.637], [6.925, 5.356, 9.679], [8.578, 9.824, 7.586], [8.068, 6.701, 0.425], [5.672, 0.291, 10.059], [3.976, 4.654, 10.284], [0.896, 10.396, 5.687], [5.375, 1.98, 7.842], [7.415, 10.6, 4.345], [10.988, 8.112, 6.249], [8.889, 1.893, 9.375], [4.317, 7.216, 5.009], [5.284, 9.134, 3.926], [3.02, 3.245, 8.185], [2.457, 8.551, 6.917], [10.708, 9.548, 3.388], [4.749, 4.888, 1.758], [10.102, 5.509, 6.188], [5.301, 4.789, 5.527], [10.685, 4.801, 1.276], [0.534, 9.656, 8.275], [7.604, 8.529, 2.638], [6.646, 2.225, 5.344], [10.933, 3.95, 4.343], [9.302, 2.499, 2.849], [8.505, 0.636, 0.553], [2.664, 6.746, 1.027], [3.222, 2.038, 10.396], [2.796, 3.028, 1.955], [5.076, 2.895, 3.381], [10.803, 0.252, 10.152], [1.009, 6.233, 7.886], [3.741, 2.286, 5.83], [8.102, 3.601, 7.481], [9.097, 7.21, 8.036], [3.401, 10.764, 0.39], [0.419, 1.017, 3.802], [6.878, 7.536, 5.451], [5.191, 9.431, 6.513], [5.993, 10.599, 2.02], [3.755, 6.012, 7.231], [9.419, 9.022, 10.008], [2.19, 10.291, 3.359], [9.68, 4.636, 9.761], [10.966, 2.891, 7.811], [5.219, 2.265, 0.948], [2.717, 5.154, 4.847], [0.969, 9.086, 0.109], [3.078, 0.543, 7.61], [2.865, 7.68, 9.527], [10.51, 2.347, 0.363], [1.437, 4.022, 10.224], [0.234, 6.666, 10.667], [7.036, 8.246, 9.253], [8.028, 3.869, 0.826], [5.269, 7.238, 0.239], [8.262, 4.433, 4.757], [9.385, 1.811, 5.595]], "Si": [[0.968, 9.143, 6.787], [0.703, 10.531, 3.948], [9.763, 5.112, 4.656], [5.47, 8.315, 5.37], [3.821, 1.973, 7.474], [4.385, 3.282, 1.968], [3.966, 5.754, 5.636], [6.668, 9.735, 3.204], [8.559, 8.616, 8.661], [2.898, 3.521, 9.826], [9.618, 1.239, 10.708]], "Sr": [[1.508, 1.068, 1.017], [7.17, 9.956, 0.064], [3.69, 9.043, 1.895], [6.463, 2.752, 9.804], [6.842, 0.186, 6.75], [10.054, 7.768, 1.498], [7.033, 6.046, 2.907], [7.12, 1.599, 2.639], [1.639, 4.982, 2.714], [3.469, 10.858, 5.332], [7.054, 5.785, 7.208], [9.02, 8.688, 4.907], [1.325, 4.144, 6.589], [3.935, 9.877, 8.973], [10.576, 0.665, 7.508]]}}, "run_times": ["melt and quench on the learned potential PET-MAD-S 1.6 (with VASP's single points, to correct its pressure), 6 runs (96 to 101 atoms): 5,260 to 6,472 s each on 4 vCPUs (AMD EPYC).", "r²SCAN+rVV10 relaxation in VASP, 6 runs (96 to 101 atoms): 489 to 2,014 s each on 16 vCPUs (AMD EPYC, Intel Xeon).", "r²SCAN response to a field in VASP, 4 runs (98 to 101 atoms): 697 to 1,885 s each on 16 vCPUs (AMD EPYC, Intel Xeon).", "r²SCAN response to a field in VASP (again, by damped steps, as the Born charges had missed their sum rule), 2 runs (98 to 101 atoms): 2,375 to 2,899 s each on 16 vCPUs (AMD EPYC).", "r²SCAN+rVV10 force constants in VASP, 4 runs (98 to 101 atoms): 644 to 1,050 s each on 16 vCPUs (AMD EPYC).", "r²SCAN+rVV10 elastic constants in VASP, 6 runs (96 to 101 atoms): 613 to 1,692 s each on 16 vCPUs (AMD EPYC, Intel Xeon).", "HSE06 levels in VASP, 4 runs (98 to 101 atoms): 191 to 369 s each on 16 vCPUs (AMD EPYC).", "r²SCAN optical spectrum in VASP, 4 runs (98 to 101 atoms): 728 to 1,068 s each on 16 vCPUs (AMD EPYC, Intel Xeon)."]}